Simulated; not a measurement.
{"formula": "Sc6SbSe3", "space_group": "P2_1/m", "property": "Mössbauer parameters", "of": {"nucleus": "121Sb"}, "method": {"name": "r²SCAN", "program": "dft", "known_error": "In our tests its isomer shifts missed 16 measured ones by 0.5 mm/s on average, and its quadrupole couplings missed 83 measured ones of various elements, three of them Sb's, by 10% in the median."}, "notes": ["The parameters are for atoms at rest. Velocities are for the γ ray of 37.13 keV. The coupling is eQVzz, for the ground level's tabulated quadrupole moment Q of −543 mb (Stone, IAEA, INDC(NDS)-0833, 2021).", "The isomer shift is against InSb, from the density at the nucleus by a straight line that is fitted to the measured shifts of 16 sites. In our tests that line put InSb itself at +0.47 mm/s, and not at zero. How well it ranks similar crystals hasn't been tested.", "Spin–orbit coupling is left out, which can move the gradients at and beside Sb. In our tests it moved some heavy elements' by next to nothing, and Bi's in Bi₂Se₃ by over half."], "structure": {"cell": {"a": 11.295, "b": 3.846, "c": 11.436, "beta": 115.77}, "sites": [["Sc", "2e", 0.0518, 0.25, 0.4128], ["Sc", "2e", 0.138, 0.25, 0.9875], ["Sc", "2e", 0.4022, 0.25, 0.5351], ["Sc", "2e", 0.5685, 0.25, 0.9113], ["Sc", "2e", 0.7057, 0.25, 0.2728], ["Sc", "2e", 0.7813, 0.25, 0.753], ["Sb", "2e", 0.4231, 0.25, 0.2772], ["Se", "2e", 0.029, 0.25, 0.1622], ["Se", "2e", 0.3274, 0.25, 0.9054], ["Se", "2e", 0.7754, 0.25, 0.524]], "relaxed_in": "r²SCAN", "starting_structure": "a calculated one from the Alexandria database"}, "values": {"sites": {"Sb": {"isomer_shift_mm_per_s": 1.83, "quadrupole_coupling_mm_per_s": 4.56, "Vzz_1e21_V_per_m2": -10.4, "asymmetry": 0.27, "Vzz_axis": "along b"}}}, "ground_state": {"method": "r²SCAN", "program": "dft", "energy_above_hull_meV_per_atom": 94, "magnetic_order": "none"}, "notes_on_the_results": {"notes": ["By Löwdin's projections, Sb's valence shell holds 1.54 s and 4.03 p electrons, of which the p orbital along the axis of Vzz holds 1.36 electrons, and the two across it 1.34 each on average. These counts move charge from anions to cations, so they compare only between sites with like neighbours, and to about 0.03 electron. In our tests an imbalance of under 0.2 electron followed the gradient poorly. In a few test crystals an s electron was worth about −19 mm/s of shift, and a p electron +1."]}, "run_times": {"this_property": ["r²SCAN single point with electric field gradients, 2 runs (20 atoms): 33 s (210 k-points) and 54 s (432 k-points) on 16 vCPUs (AMD EPYC).", "r²SCAN single point (20 atoms, 210 k-points): 48 s on 16 vCPUs (AMD EPYC).", "Together these used 36 vCPU-minutes."]}}